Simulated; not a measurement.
{"formula": "TbFeO3", "space_group": "Pnma", "property": "the electronic and static permittivities, Born charges and optical vibrations at Γ", "method": {"name": "the dielectric response, starting from the crystal as relaxed in PBE0", "program": "our DFT code", "run_in": "PBE0", "as_run": ["Our DFT code calculated the response to a field and the vibrations at Γ by perturbation theory in PBE0, for the relaxed crystal, in its magnetic order. The force constants come from a coarser k-mesh than usual, on which soft polar vibrations come out too soft."], "by_quantity": ["birefringence: PBE0, of the electrons alone, at long wavelengths; in size", "refractive index: PBE0, of the electrons alone, at long wavelengths"], "in_general": "Perturbation theory gives the electronic permittivity and, except in most magnets, the Born charges. Where it can't take the ground state's functional, another stands in. Harmonic vibrations give the ions' part. Against measurements, r²SCAN's electronic permittivity was typically 5% off (HSE06's 2%), at worst 31% high or 66% low, and the top frequency 3%. Across 120 crystals, r²SCAN's static permittivity was typically 4% off below 20, and 21% above. Our DFT code gives the electrons' response and force constants. A repeat uses VASP. Our own scripts take slopes where runs give only forces or Berry phases, impose symmetry and sum rules, find the modes, and apply Gonze and Lee's formulas.", "caveats": ["Our PAW files hold the 4f electrons of Tb in the core, as those of a trivalent ion, so its 4f moments and levels are left out unless a method treats that shell by name."]}, "notes": ["Our DFT code calculated the response to a field and the vibrations at Γ by perturbation theory in PBE0, for the relaxed crystal, in its magnetic order. The force constants come from a coarser k-mesh than usual, on which soft polar vibrations come out too soft."], "structure": {"cell": {"a": 5.594, "b": 7.622, "c": 5.292}, "sites": [["Tb", "4c", 0.0674, 0.25, 0.4816], ["Fe", "4a", 0, 0, 0], ["O", "4c", 0.4622, 0.25, 0.6086], ["O", "8d", 0.1968, 0.5562, 0.695]], "relaxed_in": "PBE0", "starting_structure": "a measured one from the Crystallography Open Database"}, "values": {"electronic_permittivity": 4.97, "static_permittivity": 25.6, "refractive_index": 2.229, "birefringence": 0.047, "lowest_optical_vibration_at_Γ_in_cm⁻¹": 82, "highest_vibration_at_Γ_without_the_longitudinal_shift_in_cm⁻¹": 671, "highest_vibration_at_Γ_with_the_longitudinal_shift_in_cm⁻¹": 671}, "notes_on_the_results": {"notes": ["Electronic permittivity ε∞, with the ions held: 5.07 along a, 4.86 along b and 4.98 along c, with a mean of 4.97. Well below the gap and above the vibrations, the mean gives a refractive index of 2.229, and the birefringence is 0.047.", "Born charges in e, as means over directions: Tb +3.86, Fe +4.01, O1 −2.63 (principal values −3.24, −2.72 and −1.93), O2 −2.62 (principal values −3.36, −2.34 and −2.15).", "Static permittivity, with the ions free and the cell held: 23.9 along a, 26.4 along b and 26.5 along c, with a mean of 25.6. Of the 20.6 that the ions add to the mean, 3.24 comes from the vibration at 247 cm⁻¹ (kinetic energy 65% Fe and 32% O), 2.88 from that at 157 cm⁻¹ (46% O, 32% Tb and 22% Fe) and 2.80 from that at 308 cm⁻¹ (58% Fe and 40% O). The lowest vibration that adds 0.1 or more is at 113 cm⁻¹ (79% Tb and 18% Fe), and adds 0.14. The polar vibrations' mean frequency, weighted by what each adds and taken over inverse squares, is 226 cm⁻¹.", "Optical vibrations at Γ, without the longitudinal shift, run from 82 to 671 cm⁻¹, and number 57. The lowest one's kinetic energy is 82% Tb and 10% O, and the highest one's 100% O. With the field that a long polar wave brings, the polar vibrations reach 656 cm⁻¹ at most, so the highest frequency is still the 671 of one that isn't polar."]}, "run_times": {"this_calculation": ["Our DFT code, PBE0 DFPT Γ-point phonons with their ground state (20 atoms, 24 k-points, spin-polarised): 36 min on 32 vCPUs (Intel Xeon).", "Our DFT code, PBE0 single point (20 atoms, 24 k-points, spin-polarised): 1.8 min on 16 vCPUs (AMD EPYC).", "Our DFT code, PBE0 DFPT permittivity and Born charges with their ground state (20 atoms, 24 k-points, spin-polarised): 8.4 min on 32 vCPUs (Intel Xeon).", "Together these used 24 vCPU-hours."]}}